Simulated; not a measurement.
{"formula": "BaPdRhO6", "space_group": "P312", "property": "electric field gradients and quadrupole couplings", "method": {"name": "r²SCAN", "program": "dft", "known_error": "In our tests on 74 crystals, none a known magnet or with a U, 83 quadrupole couplings lay typically 10% from the measured ones, but small ones can be far off, and in four salts with nearly degenerate d orbitals Fe's Mössbauer splittings were mostly 1.6 to 3 times too large."}, "notes": ["The gradients are for atoms at rest. Vzz is the tensor's principal value of largest size. A coupling is the size of eQVzz/h, for the isotope's tabulated quadrupole moment Q (Stone, IAEA, INDC(NDS)-0833, 2021).", "The gradients are those of the magnetic state, whose order, uneven filling of the orbitals or slight distortion can give a site a gradient or an asymmetry that the structure's symmetry forbids. Where it makes a site's atoms differ, the largest is given. An NQR line leaves out the hyperfine field of that order, which would split it.", "The remaining notes are on the crystal's structure and ground state.", "r²SCAN can choose the wrong magnetic order, or give one to a crystal that really has none."], "caution": "The crystal's structure or ground state is in some doubt; see the notes after the results.", "values": {"sites": {"Ba": {"Vzz_1e21_V_per_m2": -12.6, "asymmetry": 0.0, "isotope": "137Ba", "quadrupole_coupling_size_MHz": 72.1, "highest_NQR_line_MHz": 36.0}, "Pd": {"Vzz_1e21_V_per_m2": null}, "Rh": {"Vzz_1e21_V_per_m2": 4.25, "asymmetry": 0.0}, "O": {"Vzz_1e21_V_per_m2": -7.62, "asymmetry": 0.79, "Vzz_axis": "at 87° to its shortest bond (to Rh)", "isotope": "17O", "quadrupole_coupling_size_MHz": 4.72, "highest_NQR_line_MHz": 1.29}}}, "structure": {"cell": {"a": 5.203, "c": 5.758}, "sites": [["Ba", "1a", 0, 0, 0], ["Pd", "1d", "1/3", "2/3", 0.5], ["Rh", "1f", "2/3", "1/3", 0.5], ["O", "6l", 0.3794, 0.0074, 0.6867]], "relaxed_in": "r²SCAN", "starting_structure": "a calculated one from the Alexandria database"}, "ground_state": {"method": "r²SCAN", "program": "dft", "energy_above_hull_meV_per_atom": 95, "magnetic_order": "antiferromagnetic"}, "notes_on_the_results": {"notes": ["In 10²¹ V/m², Vzz comes out as +0.15 (asymmetry 0.00) at Pd. That isn't given as a value, since it's what is left of large parts that cancel, on which our codes have disagreed.", "By Löwdin's projections, O's p orbital along the axis of Vzz holds 1.72 electrons, and the two across it 1.54 each on average. These counts move charge from anions to cations, so they compare only between sites with like neighbours, and to about 0.03 electron. In our tests an imbalance of under 0.2 electron followed the gradient poorly.", "The remaining notes are on the crystal's structure and ground state.", "Without a U, the gap in r²SCAN of a compound with moments on an open d shell can be several times too narrow.", "The ground state leaves out spin–orbit coupling, which is strong on Rh, and can change or remove the moments, and with them the order and any gap."]}, "run_times": {"this_property": ["r²SCAN single point with electric field gradients (18 atoms, 500 k-points, spin-polarised): 26 s on 16 vCPUs (AMD EPYC).", "r²SCAN single point (18 atoms, 500 k-points, spin-polarised): 32 s on 16 vCPUs (AMD EPYC).", "Together these used 15 vCPU-minutes."]}}